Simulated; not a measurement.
{"material": "amorphous Li₃₅Si₃₀B₂₇Al₈ oxide", "nominal_atomic_percent": {"Al": 3.48, "B": 11.74, "Li": 15.22, "O": 56.52, "Si": 13.04}, "how_its_cells_were_made": "The learned potential PET-MAD-S 1.6 cooled 6 melts of about 100 atoms (starting temperature 3800 to 4200 K) at 110 to 120 K/ps, with its pressure corrected to DFT's, to 45% of their starting temperature, and then to 300 K in a few ps. VASP, in r²SCAN+rVV10 without spin, then relaxed each glass's atoms and volume at 0 K. Springs kept the hot anions from pairing. So fast a quench leaves more disorder than a real glass has, and the composition may really crystallise or unmix.", "caution": "Some of these results are doubtful; see the notes after them.", "cell": "Number 1 of 6. One cell's values scatter about the glass's.", "atoms_in_the_cell": {"Al": 3, "B": 12, "Li": 15, "O": 56, "Si": 13}, "structure": {"method": "A learned potential's quench, last relaxed in r²SCAN+rVV10 by our DFT code.", "cubic_cell_side_angstrom": 10.519, "positions_angstrom": {"Al": [[0.56, 9.6, 1.76], [8.03, 0.79, 5.15], [6.98, 4.97, 0.75]], "B": [[4.87, 2.25, 8.11], [9.43, 1.38, 7.57], [7.74, 8.79, 4.3], [0.42, 7.02, 5.97], [5.78, 5.79, 6.78], [6.28, 8.07, 7.57], [5.01, 5.73, 2.82], [8.47, 7.62, 6.19], [1.09, 3.31, 0.4], [0.93, 9.99, 4.37], [6.43, 3.82, 9.36], [9.91, 2.77, 4.2]], "Li": [[8.99, 2.83, 9.66], [6.05, 7.28, 4.84], [6.96, 1.09, 8.33], [7.88, 3.73, 7.34], [3.17, 2.27, 10.04], [0.45, 0.78, 9.69], [7.41, 2.13, 2.81], [7.86, 6.64, 2.87], [8.83, 9.62, 7.85], [4.01, 5.64, 10.49], [9.0, 5.64, 9.32], [4.03, 7.92, 2.31], [3.71, 6.68, 5.55], [1.2, 9.92, 7.23], [0.5, 3.67, 8.24]], "O": [[7.72, 4.19, 9.58], [5.48, 7.18, 6.68], [0.2, 3.02, 5.27], [6.96, 5.26, 6.81], [3.85, 9.15, 9.58], [10.32, 0.39, 7.94], [8.0, 3.8, 1.71], [3.33, 7.21, 0.74], [2.16, 3.5, 1.29], [8.66, 9.8, 4.58], [9.56, 5.7, 2.59], [7.53, 8.49, 2.87], [1.95, 9.53, 0.73], [8.06, 7.44, 4.87], [2.11, 4.07, 6.65], [1.12, 9.42, 5.45], [8.24, 0.9, 6.88], [0.21, 5.53, 8.68], [2.3, 1.66, 5.69], [6.47, 1.08, 4.28], [0.23, 8.03, 2.42], [6.06, 8.4, 0.73], [8.2, 9.04, 9.93], [1.55, 6.89, 6.77], [9.51, 2.7, 7.82], [1.63, 5.75, 2.56], [4.78, 1.05, 9.02], [2.49, 3.69, 4.01], [6.15, 2.9, 8.36], [6.25, 5.71, 2.25], [7.35, 0.14, 1.41], [4.79, 1.81, 6.72], [1.26, 2.5, 9.88], [1.6, 7.83, 9.25], [5.72, 9.44, 7.71], [4.11, 4.79, 2.28], [10.38, 3.98, 0.58], [9.95, 10.48, 0.77], [4.53, 5.07, 6.64], [7.86, 6.49, 0.26], [5.19, 9.82, 2.68], [4.62, 6.63, 3.76], [6.32, 7.4, 8.86], [2.86, 5.59, 8.65], [3.19, 10.35, 7.36], [9.78, 7.42, 6.59], [5.56, 4.38, 10.28], [4.07, 10.51, 4.89], [0.87, 0.06, 3.23], [8.2, 1.17, 9.7], [3.78, 3.16, 8.46], [0.48, 6.61, 4.68], [6.36, 9.11, 4.87], [7.7, 8.22, 7.13], [10.34, 3.23, 2.98], [8.74, 2.15, 4.29]], "Si": [[2.56, 4.44, 2.57], [9.54, 4.18, 1.96], [4.43, 10.07, 8.44], [0.36, 6.6, 3.07], [3.39, 4.46, 7.59], [6.55, 9.35, 1.92], [3.61, 0.86, 6.16], [1.79, 3.14, 5.35], [5.51, 10.31, 4.23], [7.13, 7.8, 10.16], [8.45, 10.5, 0.18], [1.44, 6.46, 8.39], [2.68, 8.37, 10.4]]}}, "density": {"method": "The volume that VASP's r²SCAN+rVV10 gave after the learned potential's quench.", "known_error": "It was 4% from the measured density (root mean square) in 45 oxide glasses and dense films.", "g_per_cm3": 2.25}, "thermal_conductivity": {"method": "Calculated by the harmonic theory of Allen and Feldman, in r²SCAN+rVV10 without spin, by our plane-wave PAW DFT code. That relaxed the cell's atoms again at its volume, to 0.003 eV/Å, and found its force constants by perturbation theory, at 500 eV and Γ. They were interpolated to 4×4×4 wavevectors, with the long-ranged forces of the Born charges. A mode's diffusivity sums its couplings to the others by the heat flux, and we gave that sum's delta function a Gaussian's standard deviation of 1.6 meV, which is four spacings of the lower half of the modes. The modes have Bose–Einstein statistics, and the structure is frozen at every temperature. Anharmonicity, the long free paths of sound waves, any electrons' heat and a film's interfaces are left out.", "known_error": "It usually reads low, and it failed its check on films. For about 55 bulk oxide glasses at room temperature, it gave a median 0.8 of the measured value, and 0.65 to 1.1 for eight in ten. About a quarter of those were measured as diffusivities, which we multiplied by our own heat capacities. For 19 oxide and nitride films the median was 0.8 too, but that range was 0.5 to 1.6, and it predicted the changes between one laboratory's films no better than assuming none. In–Zn and In–Ga–Zn oxides read 0.45 to 0.75, and no oxide of Hf or Zr could be checked. Other temperatures are nearly unchecked, and the cold values can be much lower still, as Si₃N₄'s was at 100 K.", "at_300_k_w_per_m_k": 0.936, "along_x_y_and_z_at_300_k_w_per_m_k": [0.889, 0.882, 1.04], "by_temperature_w_per_m_k": {"100 K": 0.459, "150 K": 0.642, "200 K": 0.772, "250 K": 0.866, "300 K": 0.936, "400 K": 1.03, "500 K": 1.09, "600 K": 1.13}}, "dielectric_response": {"method": "Perturbation theory in r²SCAN+rVV10 by our DFT code, on a shifted 2×2×2 mesh, with the ions' part from the harmonic modes at Γ. One soft mode can dominate that part in a cell.", "known_error": "These weren't themselves checked against measurements. In 356 oxide cells both constants were a median 2% above those of a method in VASP, whose static constant erred by about 25% against measured oxides. That one was 1.6 to 1.8 times too high for five of nine films with much La or Zr, and only 0.4 to 0.6 of the four highest measured constants, those of Nb₂O₅, SrTa₂O₆, LaLuO₃ and a bismuth borate.", "electronic_dielectric_constant": 2.33, "static_dielectric_constant": 7.02, "mean_born_charges_e": {"Al": 2.66, "B": 2.15, "Li": 1.06, "O": -1.61, "Si": 3.11}}, "notes_on_the_results": {"caution": ["In this cell, as last relaxed in r²SCAN+rVV10 by our DFT code, boron has only two neighbours within 2 Å at 1 of 12 sites. The learned potential's fast quench often leaves such atoms, which a real glass needn't have. In r²SCAN+rVV10, cells with them typically have a harmonic mode at 1,800 to 2,100 cm⁻¹, which cells without them lack."]}, "run_times": ["r²SCAN+rVV10 relaxation, perturbation theory with a field and Allen–Feldman sums in our DFT code (99 atoms): 334 s on 16 vCPUs (AMD EPYC)."]}